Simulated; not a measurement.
{"formula": "CuAl5Po8", "space_group": "C2", "property": "relaxed structure and formation energy", "method": {"name": "r²SCAN+rVV10", "program": "our DFT code", "known_error": "On compounds with a large volume per atom in our tests, it missed measured formation enthalpies by 0.06 eV per atom and volumes by 1.7% on average."}, "notes": ["A learned potential took the relaxation's first steps, and DFT finished it. No distortion of lower symmetry was looked for, except any that an order of spins or orbitals brings, so the crystal may be unstable against one.", "The hull is built from a list of measured and predicted phases of these elements, in the same method. Most of those were relaxed by a learned potential and then loosely by DFT, which in a few left the potential's cell as it was.", "In our tests the cohesive energies of 22 transition metals missed by 0.4 eV per atom on average, and a compound carries its elements' errors in proportion.", "Without spin–orbit coupling, which lowers free atoms of Tl, Pb, Bi and Po, the cohesive energy is too high.", "The density takes Po's mass number as 209.", "A label such as Al1 counts that element's sites, in the structure's order.", "Our list of phases has no other structure of this formula, so none was compared.", "Nearly all the compounds of Po from which the hull is built are copies of like elements' compounds, so a missing competing phase is likelier than usual.", "Polonium has no stable isotope, so this crystal is radioactive.", "Without spin–orbit coupling, the gap in r²SCAN+rVV10 of a compound of Pb, Bi or Po can be far wider than the real one, as it is in PbTe and Bi₂Te₃.", "With spin–orbit coupling a gap in r²SCAN+rVV10 is usually too narrow, so it needn't be nearer the real one than the gap without."], "caution": "Some of these results are doubtful; see the notes after them.", "structure": {"cell": {"a": 8.699, "b": 12.19, "c": 8.699, "beta": 90.08}, "sites": [["Cu", "2a", 0, 0, 0], ["Al", "2a", 0, 0.5131, 0], ["Al", "2b", 0, 0.5024, 0.5], ["Al", "2b", 0, 0.9901, 0.5], ["Al", "4c", 0.2368, 0.7515, 0.2473], ["Po", "4c", 0.0149, 0.3665, 0.2473], ["Po", "4c", 0.0256, 0.8686, 0.7573], ["Po", "4c", 0.2409, 0.1342, 0.0164], ["Po", "4c", 0.2461, 0.1359, 0.4776]], "relaxed_in": "r²SCAN+rVV10", "before_relaxation": {"source": "a guess, made by putting other elements into another crystal's structure, with its cell estimated from like compounds, by learned potentials and a fit to DFT's volumes", "space_group": "C2", "cell": {"a": 8.75, "b": 12.309, "c": 8.749, "beta": 90.01}, "sites": [["Cu", "2a", 0, 0, 0], ["Al", "2a", 0, 0.51, 0], ["Al", "2b", 0, 0.5014, 0.5], ["Al", "2b", 0, 0.9931, 0.5], ["Al", "4c", 0.2432, 0.7511, 0.2475], ["Po", "4c", 0.0161, 0.368, 0.248], ["Po", "4c", 0.0159, 0.8702, 0.7551], ["Po", "4c", 0.2428, 0.1318, 0.0126], ["Po", "4c", 0.2475, 0.1341, 0.4817]]}}, "values": {"formation_energy_eV_per_atom": -0.227, "energy_above_hull_meV_per_atom": 24, "cohesive_energy_eV_per_atom": 3.26, "band_gap_eV": 0.46, "gap_is_direct": true, "least_direct_gap_eV": 0.46, "density_g_per_cm3": 6.73, "volume_Å3_per_atom": 32.95, "magnetic_order": "none", "formation_energy_with_spin_orbit_eV_per_atom": -0.115, "band_gap_with_spin_orbit_eV": 0.0, "states_at_fermi_level_with_spin_orbit_per_eV_per_atom": 0.005, "dimensions_of_bonding": 3, "is_polar": true, "nearest_neighbours_Å": {"Cu–Po": 2.66, "Al–Po": 2.69}, "neighbours": {"Cu": "4 Po at 2.66 Å [tetrahedron, angles 104 to 113°]", "Al1, Al2, Al3 and Al4": "4 Po at 2.69 to 2.80 Å [tetrahedron, angles 101 to 118°]", "Po1 and Po4": "3 Al at 2.75 to 2.80 Å", "Po2 and Po3": "1 Cu at 2.66 Å and 2 Al at 2.69 to 2.71 Å"}, "shortest_distances_of_other_pairs_Å": {"Po–Po": 3.99}, "lowest_mixture_of_other_formulas": [{"formula": "Al2Po3", "space_group": "P2_1/c", "share_of_atoms": 0.655, "formation_energy_eV_per_atom": -0.274, "structure_is_by_analogy": true}, {"formula": "Al2Po5", "space_group": "C2/m", "share_of_atoms": 0.25, "formation_energy_eV_per_atom": -0.215, "structure_is_by_analogy": true}, {"formula": "Cu3Al", "space_group": "Pmmn", "share_of_atoms": 0.095, "formation_energy_eV_per_atom": -0.197, "structure_is_from": "the Materials Project"}], "energy_above_that_mixture_meV_per_atom": 24}, "notes_on_the_results": {"notes": ["The values with spin–orbit coupling rest on a further run, with no atom moved. All the others leave it out. In our tests on six compounds, our DFT code and VASP differed by 0.01 eV per atom on average in the coupling's effect on the formation energy. The states at the Fermi level that it has with the coupling are averaged over about 0.1 eV, and the mesh of k-points doesn't resolve so few.", "With a gap as narrow as this crystal's, r²SCAN+rVV10 can put the wrong valley lowest, as it does in Ge.", "The formation energy is relative to fcc Cu, fcc Al and simple cubic Po.", "The relaxed crystal is itself among the listed phases, one built by analogy with a form of CuIn₅Te₈.", "No moments survive from a start with parallel spins.", "The band gap is direct, at Γ.", "With spin–orbit coupling any gap is at most 0.03 eV."]}, "run_times": {"relaxation_and_ground_state": ["The learned potential PET-MAD, first guess at the structure, which DFT may not use (14 atoms): 20 s on 4 vCPUs (AMD EPYC).", "Our DFT code, r²SCAN+rVV10 single point, 3 runs (14 atoms): from 22 s (90 k-points) to 54 s (3×3×3 k-mesh, spin-polarised) on 16 vCPUs, summing to 1.7 min.", "Our DFT code, r²SCAN+rVV10 single point (14 atoms, 30 k-points): 78 s on 4 vCPUs (Intel Xeon).", "Our DFT code, r²SCAN+rVV10 relaxation (14 atoms, 45 k-points, 11 steps): 5.0 min on 16 vCPUs (Intel Xeon).", "Our DFT code, r²SCAN+rVV10 single point with band energies, 2 runs (14 atoms, 63 k-points): 17 s (bands at 6 k-points) and 43 s (bands at 118 k-points) on 16 vCPUs (AMD EPYC).", "Our DFT code, r²SCAN+rVV10+SOC single point with band energies (14 atoms, 30 k-points, bands at 10 k-points): 80 s on 16 vCPUs (AMD EPYC).", "Our DFT code, r²SCAN+rVV10+SOC single point with density of states (14 atoms, 45 k-points, 360-point k-mesh for the density of states): 18 min on 16 vCPUs (Intel Xeon).", "Together these used 7.4 vCPU-hours."]}}